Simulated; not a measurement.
{"formula": "Tm5As2O10Cl", "space_group": "C2/m", "property": "relaxed structure and formation energy", "method": {"name": "r²SCAN", "program": "our DFT code", "known_error": "On compounds of trivalent lanthanides with 4f in the core in our tests, it missed measured volumes by 1.5% and five formation enthalpies by 0.1 eV per atom on average. Its competing phases and elements may have used any of our builds. Put on one zero, their energies agreed within 0.13 meV per atom in nine of ten, but about one magnetic run in fifty ended in another state."}, "notes": ["A learned potential took the relaxation's first steps, and DFT finished it. No distortion of lower symmetry was looked for, except any that an order of spins or orbitals brings, so the crystal may be unstable against one.", "The hull is built from a list of measured and predicted phases of these elements, in the same method. Most of those were relaxed by a learned potential and then loosely by DFT, which in a few left the potential's cell as it was.", "A label such as Tm1 counts that element's sites, in the structure's order.", "Our list of phases has no other structure of this formula, so none was compared.", "Tm is calculated as trivalent, with its 4f electrons held in the core, so their moment and levels are left out. Its PAW file is pslibrary's, regenerated with an added f projector that was set by agreement with VASP.", "Holding 4f in the core leaves false steps in formation energy from one lanthanide to the next. In our tests against measurement, and relative to La₂O₃, the sesquioxides in plain r²SCAN are bound too weakly by 0.4 eV for each Pr, 0.25 for Nd and 0.1 for Sm, and too strongly by up to 0.1 for Tb to Er and 0.2 for Tm. Gd's and Lu's, with 4f in the valence, are 0.15 and 0.2 too weak on that scale. The steps are smaller in alloys. The energy above the hull mostly cancels these steps. A frozen 4f shell overstates the lanthanides' contraction. In our r²SCAN tests against measured cells, insulators' volumes were typically 2% too large with Pr or Nd and 1 to 2% too small with Dy to Tm, against 0.5% too large with Y, La or Lu. Tm's empty 4f level may really lie below the conduction band, and narrow the gap.", "The gap in r²SCAN is usually too narrow, unless a real 4f level lies inside it."], "structure": {"cell": {"a": 11.725, "b": 5.437, "c": 8.532, "beta": 114.63}, "sites": [["Tm", "2a", 0, 0, 0], ["Tm", "4i", 0.2595, 0, 0.8831], ["Tm", "4i", 0.4978, 0, 0.2896], ["As", "4i", 0.2138, 0, 0.3961], ["O", "4i", 0.3681, 0, 0.4128], ["O", "8j", 0.1201, 0.2521, 0.9103], ["O", "8j", 0.1401, 0.2401, 0.2399], ["Cl", "2c", 0, 0, 0.5]], "relaxed_in": "r²SCAN", "before_relaxation": {"source": "a guess, made by putting other elements into another crystal's structure, and relaxing or resizing it with learned potentials", "space_group": "C2/m", "cell": {"a": 11.753, "b": 5.462, "c": 8.572, "beta": 114.35}, "sites": [["Tm", "2a", 0, 0, 0], ["Tm", "4i", 0.2611, 0, 0.8859], ["Tm", "4i", 0.4967, 0, 0.2893], ["As", "4i", 0.2124, 0, 0.3966], ["O", "4i", 0.3693, 0, 0.4161], ["O", "8j", 0.1204, 0.2521, 0.9094], ["O", "8j", 0.1396, 0.2416, 0.2385], ["Cl", "2c", 0, 0, 0.5]]}}, "values": {"formation_energy_eV_per_atom": -3.214, "energy_above_hull_meV_per_atom": 0, "band_gap_eV": 3.44, "gap_is_direct": false, "least_direct_gap_eV": 3.58, "density_g_per_cm3": 7.99, "volume_Å3_per_atom": 13.73, "magnetic_order_without_4f_moments": "none", "dimensions_of_bonding": 3, "is_polar": false, "nearest_neighbours_Å": {"As–O": 1.75, "Tm–O": 2.16, "As–Cl": 2.99}, "neighbours": {"Tm1": "8 O (4 at 2.31 and 4 at 2.41 Å) [TmO₈ cube]", "Tm2": "6 O (2 at 2.20, 2 at 2.22 and 2 at 2.35 Å), 1 Cl at 3.41 Å and 3 Tm at 3.43 Å", "Tm3": "6 O (2 at 2.16, 1 at 2.18 and 3 at 2.36 Å) and 2 Cl at 3.25 Å", "As": "3 O (1 at 1.75 and 2 at 1.81 Å) [AsO₃ trigonal pyramid]", "O1": "1 As at 1.75 Å and 2 Tm at 2.18 and 2.36 Å", "O2": "4 Tm at 2.16 to 2.31 Å", "O3": "1 As at 1.81 Å and 3 Tm (1 at 2.35, 1 at 2.36 and 1 at 2.41 Å)", "Cl": "2 As at 2.99 Å and 6 Tm (4 at 3.25 and 2 at 3.41 Å)"}, "shortest_distances_of_other_pairs_Å": {"Tm–As": 3.26}, "lowest_mixture_of_other_formulas": [{"formula": "TmAsO4", "space_group": "I4_1/amd", "share_of_atoms": 0.4, "formation_energy_eV_per_atom": -2.663, "structure_is_from": "the Materials Project"}, {"formula": "Tm2O3", "space_group": "Ia-3", "share_of_atoms": 0.389, "formation_energy_eV_per_atom": -4.015, "structure_is_from": "the Materials Project"}, {"formula": "TmOCl", "space_group": "R-3m", "share_of_atoms": 0.167, "formation_energy_eV_per_atom": -3.519, "structure_is_from": "the Materials Project"}, {"formula": "As", "share_of_atoms": 0.044}], "energy_above_that_mixture_meV_per_atom": -1}, "notes_on_the_results": {"notes": ["Through its 8 O, Tm1 shares edges with 10 Tm and 2 As. Through its 6 O and 1 Cl, Tm2 shares edges with 9 Tm, and corners with 3 Tm and 2 As. Through its 6 O and 2 Cl, Tm3 shares a face with 1 Tm, edges with 6 Tm, and corners with 6 Tm and 4 As. Through its 3 O, As shares an edge with 1 Tm, and corners with 6 Tm.", "The formation energy is relative to hcp Tm (taken without spin, though weak 5d moments would lower that metal by about 25 meV per atom in r²SCAN with 4f frozen), black As (not its usual form), O₂ molecules and Cl₂ molecules.", "The relaxed crystal is itself among the listed phases, one built by analogy with a form of Nd₅As₂O₁₀Cl.", "No moments survive from a start with parallel spins.", "The band gap is indirect, from Γ to the zone-boundary point k = (1, 0, −0.5). The least direct gap lies at Γ. Here k is in the reciprocal axes of the conventional cell."]}, "run_times": {"relaxation_and_ground_state": ["The learned potential PET-OMat, first guess at the structure, which DFT may not use (18 atoms): 9 s on 4 vCPUs (Intel Xeon).", "Our DFT code, r²SCAN single point (18 atoms, 45 k-points, spin-polarised): 24 s on 4 vCPUs (Intel Xeon).", "Our DFT code, r²SCAN single point (18 atoms, 200 k-points): 15 s on 16 vCPUs (Intel Xeon).", "Our DFT code, r²SCAN relaxation (18 atoms, 45 k-points, 6 steps): 12 s on 16 vCPUs (Intel Xeon).", "Our DFT code, r²SCAN single point with band energies (18 atoms, 45 k-points, bands at 91 k-points): 15 s on 16 vCPUs (Intel Xeon).", "Our DFT code, r²SCAN single point with band energies, 2 runs (18 atoms, 45 k-points): 20 s (bands at 10 k-points) and 28 s (bands at 20 k-points) on 4 vCPUs (Intel Xeon).", "Together these used 17 vCPU-minutes."]}}